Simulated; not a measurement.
{"formula": "Y3Pd3Cu2", "space_group": "Cmcm", "property": "plasma frequency and Fermi velocity", "method": {"name": "r²SCAN", "program": "The DFT code and BoltzTraP2 26.3.1", "known_error": "In our tests on 28 metals, its plasma frequencies missed the measured ones by 13% in the median and were mostly too high, most of all in the magnets Fe and FeSn, at 1.7 and 2.6 times the measured."}, "notes": ["BoltzTraP2 interpolated the bands from 2188 irreducible k-points. The sums over the Fermi surface are at 300 K, without spin–orbit coupling. The plasma frequency is Drude's, unscreened. All electrons are taken to have one mean free path λ, which isn't calculated. Correlations that make electrons heavier are left out."], "values": {"plasma_frequency_eV": 3.11, "rms_fermi_velocity_1e5_m_per_s": 3.68, "resistivity_times_mean_free_path_1e-16_ohm_m2": 20.6, "lowest_plasma_frequency_eV": 2.53, "highest_plasma_frequency_eV": 3.78, "resistivity_times_mean_free_path_along_best_axis_1e-16_ohm_m2": 14.4, "resistivity_times_mean_free_path_along_worst_axis_1e-16_ohm_m2": 33.0}, "structure": {"cell": {"a": 4.013, "b": 10.13, "c": 15.425}, "sites": [["Y", "4c", 0, 0.1519, 0.25], ["Y", "8f", 0, 0.4287, 0.1034], ["Pd", "4c", 0, 0.8685, 0.25], ["Pd", "8f", 0, 0.1324, 0.0334], ["Cu", "8f", 0, 0.2794, 0.6128]], "relaxed_in": "r²SCAN", "starting_structure": "a calculated one from the Alexandria database"}, "ground_state": {"method": "r²SCAN", "program": "dft", "energy_above_hull_meV_per_atom": 50, "magnetic_order": "none"}, "notes_on_the_results": {"notes": ["The plasma frequency is 3.78 eV along a, 2.87 along c and 2.53 along b, with a root mean square of 3.11. On their own k-mesh, these sums have 0.53 states per eV and atom at the Fermi level.", "The resistivity times λ is 14.4 × 10⁻¹⁶ Ω m² along a, 21.8 along c and 33.0 along b, with a harmonic mean of 20.6."]}, "run_times": {"this_property": ["r²SCAN single point with band energies, 13 runs (16 atoms, 160 k-points): from 21 s (bands at 60 k-points) to 92 s (bands at 320 k-points) on 16 vCPUs, summing to 12 min.", "BoltzTraP2, band interpolation and Boltzmann transport, 5 runs (16 atoms, 10 bands): from 3 s (60 irreducible k-points) to 27 s (2,188 irreducible k-points) on 4 vCPUs (AMD EPYC), summing to 44 s.", "Together these used 3.3 vCPU-hours."]}}